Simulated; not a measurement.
{"property": "capture of carriers at a defect's level", "host": "monoclinic HfO₂", "formula": "HfO2", "space_group": "P2_1/c", "defect": "Mg on a site of Hf next to Mg on a site of Hf", "symbol": "Mg_Hf–Mg_Hf", "level": "(0/-1)", "method": "Every value is calculated by DFT, and not measured, in our plane-wave PAW DFT code. Each is under its method's name: the screened hybrid HSE06; DD-r²SCAN, which is r²SCAN with a share of 1/ε∞ = 0.22 of unscreened exact exchange; the middle-range hybrid HISS; or plain r²SCAN, whose gap is too narrow. The cell has 144 sites, on r²SCAN's lattice, with one mean-value k-point and smooth cutoffs centred on 510 eV (HSE06 and HISS) and 540 eV (DD-r²SCAN and r²SCAN). Each charge's start came from a search of many sites, shapes and spins in r²SCAN and HSE06, on an earlier build, or from further HSE06 relaxations that bettered it. HSE06 relaxed those starts. To find two states that a downhill path joins, one charge's structure is then given the other charge and relaxed. Each method relaxed both states at those spins, and followed each along the line through the minima, with closed shells kept unpolarised. Lower electronic states were searched for at both minima's structures, and not at the other points. The points take a looser SCF tolerance than the default, which moved a test's energy by under 0.2 meV. Where the carrier leaves its orbital on the defect, the difference of the two curves is extended as a straight line. Levels have Kumagai and Oba's correction (Phys. Rev. B 89, 195205), and count from that method's own band edges. The ions beyond the cell are added, as a second vibration that a point charge displaces, to the relaxation energies, Huang–Rhys factors, light, barriers and cross-sections. Cross-sections follow Alkauskas, Yan and Van de Walle (Phys. Rev. B 90, 075202), on each method's anharmonic curves. All take HSE06's electron–phonon coupling with the bands within 26 meV of the edge, uncorrected for the cell's charge, and a point charge's Sommerfeld factor at HSE06's harmonic mean mass. That analysis is by our own code. There is no spin–orbit coupling, dispersion term, vibrational entropy or narrowing of the gap by vibrations.", "lab_check": {"result": "This kind missed most of the marks that were set before it was compared with measurements. Only its levels passed. The figures are HSE06's, mostly for Si, Ge and GaN, and no gate oxide or silicon nitride was checked.", "levels": "Passed in HSE06 and DD-r²SCAN, and missed in the other two. 55 of 57 were found, and missed by 0.13 eV on average (10% of the gap), and by up to 0.67. DD-r²SCAN's missed by 0.13, HISS's by 0.18 and r²SCAN's by 0.28. Differences within a host missed by 0.14 eV, which is 90% of their mean size, though those over 0.2 eV had the right sign in 93% of pairs. The only three in oxides (Ga₂O₃ and ZnO) were all about 0.4 eV too shallow (34 to 71% of their depth). HSE06's gaps of GaN and AlN are 8% too narrow, and the other hybrids' 5 to 16% too wide. Oxides' gaps may be further off.", "relaxation_energies": "Missed. 20 were too large by 0.17 eV on average (53% of the measured mean), as an offset and not a factor, and the other hybrids' were larger still. In GaN about 0.07 eV of that comes from how the measured ones are defined. Changes within a host were good to 28%, and those over 0.1 eV had the right sign in 96% of pairs. Ten phonon energies were 37% too low, largely as they leave out the ions beyond the cell.", "light": "Missed. All 16 energies were too low, by 0.45 eV on average (17%; DD-r²SCAN's missed by 12% and HISS's by 11%) and by up to 1.3 in ZnO, though changes over 0.2 eV within a host all had the right sign. Ten widths in GaN were within 11% on average, but their order was unreliable.", "cross_sections": "Missed badly. 30 of 44 got a value. The 16 that release under three times their relaxation energy were off by a median factor of 10, and by up to 10⁵. The other 14 were off by a median factor of about 6,000, and by up to 10¹⁰ or more, nearly all too low, as were all 7 at attractive centres.", "barriers": "Missed. The cross-sections' own had a value for only 11, which missed by 0.02 eV on average, or as much as their size. Of the 16 classical barriers on the curves, 8 were under 0.1 eV, and the rest were 0.12 to 2.3 eV. So a high barrier or a small cross-section here doesn't show that the real capture is slow."}, "known_error": "A random sample, of 69 levels of 25 defects, was repeated in HSE06 in a cell about twice as large, at one k-point. In gaps over 2 eV the levels moved by 0.3% of the gap on average, the relaxation energies by 1.5% of their mean and the barriers by 5% of theirs. In narrower gaps those were 1.3%, 7% and 27%, the last mostly in a few cases. Cross-sections typically moved under twofold, but at worst by over 10⁵ (in Ge). By the later, fuller set of those repeats, about one in nine distances between the minima, and one in seven Huang–Rhys factors, moved by 10% or more. Searching 26 crossings in all coordinates changed their barriers by about 20% of their mean, and lowered 5 by over 0.1 eV. In a small cell, VASP's HSE06 repeated 172 sums of the two relaxation energies to 0.3% of their mean in the wider gaps, and to 0.5% in the narrower. In one more it ended in another electronic state, and was 55% higher. A barrier that rests on an extended curve is rough. Searching 61 defects again, with three times the random moves, found a lower state at 7 of their 183 stable charges (4%).", "definitions": "Q is the mass-weighted distance along the straight line from the higher charge's minimum (x = 0) to the lower's (x = 1). A charge's relaxation energy is its energy at the other's structure above its own minimum. Its phonon energy is from the cell's curvature along Q about that minimum, and its Huang–Rhys factor counts the phonons in its relaxation. A barrier on the curves is the least classical energy at which the two states meet, with the carrier at its band's edge. Tunnelling or a crossing off the line can make a real activation energy far lower, and a repulsive centre's field adds to it. Marcus's is (released − λ)²/4λ, for the mean relaxation energy λ, where the two are within twofold. A capture is inverted if it releases more than the final charge's relaxation energy. Light's energies are vertical ones, between the level and that band's edge. They're given where they lie in the gap and both charges keep the carrier on the defect, and don't show that it glows. A width is at half height, for a Gaussian. It takes one vibration along the line for all those in the cell, and so is narrower than they would give wherever soft and stiff ones both take part. A cross-section is for direct capture by many phonons alone, into one final structure, and is the coefficient over √(3kT/m), with the density-of-states mass. It leaves out capture through excited or hydrogen-like states, other vibrations, Auger capture and light, so a real one can be far larger. The carrier is taken to be in its band, though many oxides trap holes by themselves. A host's atom between the sites, with an empty site beside it, has sometimes just swung aside by about 1 Å, with its bonds whole. A small v is a vacancy.", "notes_with_values_in_HSE06_unless_they_name_another_method": ["In this host HSE06 traps a hole with no defect, about 0.11 eV from its band's edge. So a defect binds one only by as much as its level is deeper than that.", "Some of these results are doubtful; see the notes after them."], "band_gap_eV": {"HSE06": 5.72, "DD-r²SCAN": 6.58, "HISS": 6.58, "r²SCAN": 4.59}, "level_above_valence_band_eV": {"HSE06": 1.95, "DD-r²SCAN": 2.24, "HISS": 2.48, "r²SCAN": 1.0}, "distance_between_the_minima_u½Å": {"HSE06": 5.56, "DD-r²SCAN": 5.56, "HISS": 5.99, "r²SCAN": 4.96}, "longest_move_of_an_atom_Å": {"HSE06": 0.65, "DD-r²SCAN": 0.65, "HISS": 0.77, "r²SCAN": 0.53}, "part_of_each_relaxation_energy_from_ions_beyond_the_cell_eV": 0.28, "states": [{"charge": 0, "net_spin_μB": 0, "structure_in_HSE06": "One O lies between the sites, with 2 O at 1.41 to 1.43 Å, 2 Hf at 2.41 to 2.50 Å and 1 Mg at 2.46 Å. One Mg lies 0.41 Å from a 7-fold site of Hf, with 7 O at 1.99 to 2.46 Å. One Mg lies on a 7-fold site of Hf, with 6 O at 2.03 to 2.37 Å. A 3-fold site of O is empty, 2.89 Å from the O, 2.37 Å from the Mg and 2.34 Å from the Mg.", "relaxation_is_a_rough_one_from_an_extended_curve_in": "r²SCAN", "relaxation_energy_eV": {"HSE06": 2.26, "DD-r²SCAN": 2.38, "HISS": 3.02, "r²SCAN": 1.4}, "phonon_energy_meV": {"HSE06": 49, "DD-r²SCAN": 50, "HISS": 55, "r²SCAN": 41}, "Huang_Rhys_factor": {"HSE06": 44.0, "DD-r²SCAN": 46.0, "HISS": 53.0, "r²SCAN": 30.0}}, {"charge": -1, "net_spin_μB": 1, "structure_in_HSE06": "One O lies between the sites, with 1 O at 1.33 Å and 2 Hf at 2.17 to 2.56 Å. One Mg lies 0.30 Å from a 7-fold site of Hf, with 6 O at 2.04 to 2.25 Å. One Mg lies on a 7-fold site of Hf, with 6 O at 2.04 to 2.37 Å. A 3-fold site of O is empty, 3.06 Å from the O, 2.32 Å from the Mg and 2.37 Å from the Mg.", "relaxation_is_a_rough_one_from_an_extended_curve_in": "HSE06 and HISS", "relaxation_energy_eV": {"HSE06": 4.34, "DD-r²SCAN": 4.36, "HISS": 4.96, "r²SCAN": 3.69}, "phonon_energy_meV": {"HSE06": 29, "DD-r²SCAN": 29, "HISS": 32, "r²SCAN": 27}, "Huang_Rhys_factor": {"HSE06": 140.0, "DD-r²SCAN": 140.0, "HISS": 150.0, "r²SCAN": 130.0}}], "electron_capture": {"reaction": "Mg_Hf–Mg_Hf(0) + e⁻ → Mg_Hf–Mg_Hf(-1)", "centre": "neutral", "energy_released_eV": {"HSE06": 3.77, "DD-r²SCAN": 4.34, "HISS": 4.1, "r²SCAN": 3.59}, "barrier_rests_on_an_extended_curve_in": "HSE06, DD-r²SCAN, HISS and r²SCAN", "barrier_on_the_curves_eV": {"HSE06": 0.02, "DD-r²SCAN": 0.0, "HISS": 0.05, "r²SCAN": 0.0}, "Marcus's_barrier_eV": {"HSE06": 0.02, "DD-r²SCAN": 0.07, "HISS": 0.0}, "direct_multiphonon_cross_section_at_300_K_cm²": {"HSE06": 5.7e-15, "DD-r²SCAN": 1.1e-14, "HISS": 3e-15, "r²SCAN": 9.2e-15}, "its_range_among_the_hybrids_in_decades": 0.6, "in_HSE06": {"coupling_eV_per_u½Å": 0.016, "coupling_taken_at": "Mg_Hf–Mg_Hf(-1)", "Sommerfeld_factor_at_300_K": 1.0, "coefficient_at_300_K_cm³_per_s": 5.4e-08, "cross_section_cm²": {"150 K": 7.8e-15, "450 K": 4.7e-15}, "its_activation_energy_near_300_K_eV": -0.01}}, "hole_capture": {"reaction": "Mg_Hf–Mg_Hf(-1) + h⁺ → Mg_Hf–Mg_Hf(0)", "centre": "attractive", "energy_released_eV": {"HSE06": 1.95, "DD-r²SCAN": 2.24, "HISS": 2.48, "r²SCAN": 1.0}, "barrier_rests_on_an_extended_curve_in": "r²SCAN", "barrier_on_the_curves_eV": {"HSE06": 0.04, "DD-r²SCAN": 0.01, "HISS": 0.09, "r²SCAN": 0.06}, "Marcus's_barrier_eV": {"HSE06": 0.14, "DD-r²SCAN": 0.1, "HISS": 0.14}, "doubts_on_the_cross_section": "In HSE06, HISS and r²SCAN the curves cross close to the minimum at which the coupling was taken, where a coupling that is linear in the move vanishes, so the cross-section may be off tenfold or more, mostly by being too small. A value over 1.4e-14 cm² passes what s-wave scattering allows at 300 K, so it only shows that the capture is very fast.", "direct_multiphonon_cross_section_at_300_K_cm²": {"HSE06": 1.1e-13, "HISS": 3.8e-14, "r²SCAN": 8e-14}, "its_range_among_the_hybrids_in_decades": 0.5, "in_HSE06": {"coupling_eV_per_u½Å": 0.14, "coupling_taken_at": "Mg_Hf–Mg_Hf(-1)", "Sommerfeld_factor_at_300_K": 15.0, "coefficient_at_300_K_cm³_per_s": 7.1e-07, "cross_section_cm²": {"150 K": 1.3e-13, "450 K": 9.4e-14}, "its_activation_energy_near_300_K_eV": -0.01}}, "agreement_between_methods": {"the_level_lies": {"in the gap's lower half": "HSE06, DD-r²SCAN, HISS and r²SCAN"}, "the_lower_barrier_on_the_curves_is": {"neither, within 0.05 eV or both too high": "HSE06, DD-r²SCAN and HISS", "the electron's": "r²SCAN"}, "the_electron's_capture_is": {"not inverted": "HSE06, DD-r²SCAN, HISS and r²SCAN"}, "the_hole's_capture_is": {"not inverted": "HSE06, DD-r²SCAN, HISS and r²SCAN"}, "range_of_λ_among_the_hybrids_as_percent_of_its_mean": 19}, "atoms_in_HSE06": {"orbital_that_takes_the_carrier": "By Löwdin's projections at x = 0.5 and one k-point, which can make like atoms differ, it has 38% on O1 (mostly p), 35% on O3 (mostly p) and 12% on O2 (mostly p), and 2% on the half of the atoms that is furthest from the defect.", "bonds_and_near_distances_that_change_most_Å_from_0_to_-1": ["O3–O1 1.433 → 2.286", "Hf4–O3 2.442 → 2.069", "Hf3–O1 2.498 → 2.170", "O1–Mg1 2.458 → 2.668", "Hf2–O3 2.237 → 2.038", "O8–Mg1 2.077 → 2.246"], "columns": "atom | place at x = 0, in Å from the defect's middle | move to x = 1, in Å | moments at x = 0 and 1, in μB | Bader charges likewise", "nearest_atoms": ["Mg1 | 1.65 0.12 0.88 | -0.14 -0.14 0.09 | 0.00 0.01 | 1.76 1.76", "Mg2 | -1.34 0.45 -1.51 | -0.07 0.05 -0.02 | 0.00 0.01 | 1.76 1.76", "O1 | 0.16 -1.67 0.08 | -0.06 -0.02 -0.64 | 0.00 0.53 | -0.22 -0.36", "O2 | 0.34 -0.53 -0.73 | -0.05 0.12 -0.14 | 0.00 0.28 | -0.73 -0.59", "O3 | -0.03 -1.19 1.42 | 0.07 -0.09 0.27 | 0.00 0.08 | -0.72 -1.36", "O4 | 1.97 1.52 2.25 | -0.03 -0.03 0.01 | 0.00 0.00 | -1.45 -1.45", "O5 | -1.91 -1.03 -2.79 | 0.01 -0.02 0.01 | 0.00 0.00 | -1.45 -1.45", "O6 | -0.03 1.92 -2.02 | -0.04 0.04 0.01 | 0.00 0.00 | -1.42 -1.41", "O7 | 2.86 -1.12 -0.22 | -0.06 -0.02 0.01 | 0.00 0.00 | -1.45 -1.46", "O8 | 2.38 1.60 -0.38 | -0.04 -0.01 0.02 | 0.00 0.00 | -1.45 -1.43", "O9 | -2.54 1.58 -0.24 | -0.03 0.02 0.00 | 0.00 0.00 | -1.47 -1.48", "O10 | 2.40 -1.06 2.49 | 0.09 -0.01 0.03 | 0.00 0.00 | -1.44 -1.44", "O11 | -2.42 1.54 -3.01 | -0.02 0.00 -0.01 | 0.00 0.00 | -1.44 -1.45", "Hf1 | -1.77 2.75 1.33 | -0.01 0.01 0.00 | 0.00 0.00 | 2.73 2.73", "Hf2 | -1.75 -2.60 1.22 | 0.21 0.12 0.01 | 0.00 0.00 | 2.75 2.77", "Hf3 | 1.76 -2.17 -1.77 | 0.03 -0.06 -0.05 | 0.00 0.00 | 2.77 2.75", "O12 | -0.02 -3.19 -2.03 | 0.07 -0.19 -0.15 | 0.00 0.07 | -1.36 -1.32", "Hf4 | 0.88 -2.15 3.47 | -0.06 0.08 -0.05 | 0.00 0.00 | 2.76 2.76", "Hf5 | -1.21 -4.73 -1.34 | 0.00 -0.02 -0.01 | 0.00 0.00 | 2.77 2.77"]}, "curves_in_HSE06": {"columns": "x | Q in u½Å | the cell's energy in eV above its own minimum, of Mg_Hf–Mg_Hf(0) | of Mg_Hf–Mg_Hf(-1). Brackets mark a point that the curve leaves out, as one charge's electrons are changing their state there or before it, and a dash one that wasn't obtained.", "points": ["-0.42 | -2.31 | 2.651 | –", "-0.33 | -1.81 | 1.442 | –", "-0.23 | -1.28 | 0.629 | –", "-0.16 | -0.87 | 0.262 | (4.199)", "0.00 | 0.00 | 0.000 | (3.862)", "0.17 | 0.93 | 0.182 | 2.515", "0.33 | 1.85 | 0.556 | 1.370", "0.50 | 2.78 | 0.959 | 0.685", "0.67 | 3.71 | 1.330 | 0.295", "0.83 | 4.64 | 1.664 | 0.077", "1.00 | 5.56 | 1.980 | 0.000", "1.23 | 6.83 | (2.441) | 0.174", "1.42 | 7.88 | (2.951) | 0.624", "1.61 | 8.95 | (3.748) | 1.421", "1.80 | 10.03 | – | 2.625"]}, "host_crystal": {"primitive_cell_Å": ["5.1136 0.0000 -0.0068", "0.0000 5.1816 0.0000", "-0.8647 0.0000 5.2237"], "supercell_matrix": [[-1, 2, -1], [1, 2, 1], [2, -1, -1]], "nearest_image_Å": 12.4, "means_over_directions_in_r²SCAN": {"optical_permittivity": 4.55, "static_permittivity": 17.6, "mean_longitudinal_optical_phonon_meV": 83}, "masses_of_one_band_and_valley_in_HSE06": {"electron": {"density_of_states": 1.6, "harmonic_mean": 1.3}, "hole": {"density_of_states": 3.1, "harmonic_mean": 2.7}}}, "notes_on_the_results": {"notes_with_values_in_HSE06_unless_they_name_another_method": ["At the other charge's structure Mg_Hf–Mg_Hf(0) has a lower electronic state than the one whose values are given: by 0.20 eV in HSE06 (net spin 2 μB), 0.33 eV in DD-r²SCAN (net spin 0 μB) and 0.55 eV in HISS (net spin 0 μB).", "This Mg_Hf–Mg_Hf(-1) lies 0.29 eV above the lowest that was found at that charge, and so is metastable. The level between the two charges' lowest states is at 1.66 eV from the valence band's edge.", "Mg_Hf–Mg_Hf(-1) is never the lowest charge (a negative U), by at least 0.05 eV: 0 and -2 are equal at 1.61 eV from the valence band's edge.", "In HSE06, DD-r²SCAN and HISS an atom moves by over 0.6 Å, so one straight vibration describes the change only roughly.", "In DD-r²SCAN and r²SCAN the carrier changes its orbital on the defect between the minima. The curves keep to one orbital, so barriers beyond that change are less sure."]}, "run_times": ["HSE06 relaxation and search for lower electronic states in our DFT code, 4 runs (144 atoms): 28 to 59 s each on one H100.", "HSE06 in our DFT code: both charges' relaxations, the points of both curves, and the searches for lower electronic states (144 atoms): 296 s on one H100.", "HSE06 relaxation of the perfect supercell, and band edges in the primitive cell, in our DFT code (144 atoms): 19 s on one H200.", "HSE06 electron–phonon couplings with the band edges in our DFT code (144 atoms): 156 s on one H100.", "DD-r²SCAN in our DFT code: both charges' relaxations, the points of both curves, and the searches for lower electronic states (144 atoms): 409 s on one H100.", "DD-r²SCAN relaxation of the perfect supercell, and band edges in the primitive cell, in our DFT code (144 atoms): 17 s on one H200.", "HISS in our DFT code: both charges' relaxations, the points of both curves, and the searches for lower electronic states (144 atoms): 601 s on one H100.", "HISS relaxation of the perfect supercell, and band edges in the primitive cell, in our DFT code (144 atoms): 49 s on one H200.", "r²SCAN in our DFT code: both charges' relaxations, the points of both curves, and the searches for lower electronic states (144 atoms): 2,107 s on 32 vCPUs (AMD EPYC 9755).", "r²SCAN relaxation of the perfect supercell, and band edges in the primitive cell, in our DFT code (144 atoms): 20 s on 32 vCPUs (AMD EPYC)."]}